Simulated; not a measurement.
{"what": "the Ga 2p and N 1s XPS lines at a defect", "defect": "a vacancy of N", "place": "1.0 Å into the Al₀.₂₅Ga₀.₇₅N from interface 1, the Ga face, (0001), of GaN under Al₀.₂₅Ga₀.₇₅N", "stack": "Al₀.₂₅Ga₀.₇₅N on GaN(0001)", "series": ["XPS lines: the N vacancy in a stack of Al₀.₂₅Ga₀.₇₅N on GaN(0001), by its depth at interface 1, the Ga face, (0001), of GaN under Al₀.₂₅Ga₀.₇₅N", "XPS lines: the vacancy at site 161 in a stack of Al₀.₂₅Ga₀.₇₅N on GaN(0001), and in stacks of the same bonding, by the barrier's share of Al"], "model": "The clean cell has 320 atoms and is 12.7 × 11.0 Å in the plane. It repeats 13 Å of GaN and 13 Å of Al₀.₂₅Ga₀.₇₅N, with no vacuum. The cell is a coherent (0001) superlattice of 13 Å of GaN and 13 Å of Al₀.₂₅Ga₀.₇₅N, with GaN's r²SCAN lattice constant in the plane (a = 3.184 Å). The Al₀.₂₅Ga₀.₇₅N is stretched by 0.7%. An alloy is ordered, so that each site's four neighbours have their sublattice's mean composition, and its band edges differ somewhat from a random one's. The stack has no carriers to screen its interfaces' polarisation charges, so each layer has a field, and there is no electron gas. It was built from the ideal lattices, and r²SCAN relaxed its atoms and its period.", "method": "XPS binding energies by ΔSCF in VASP 6.6.1, with plane waves to 420 eV and PAW potentials, in the screened hybrid HSE06, the meta-GGA r²SCAN and the GGA PBEsol, each self-consistent. A binding energy is the total energy with one core electron taken from one atom, less the ground state's, with the atoms held. The valence electrons relax about the hole. The hole is spherical and has no spin, and the other core electrons are frozen, so there are no multiplets, spin–orbit splittings, satellites or widths. The structures were relaxed beforehand in our DFT code's HSE06. The runs have the one k-point (¼, ¼, ¼). The electron leaves the cell, and the hole's periodic images are removed by this study's own solution of Komsa and Pasquarello's model, with the layers' calculated optical permittivities. That leaves a lone hole at its nearest interface, with the thick layer on each side going on for ever, and with any layer of under 8.5 Å between them as it is. No layer has free carriers. The defect has the lowest form that a search found near its site, from starts that were built by rule or proposed by learned potentials. It's named as it was built, and its bonds show what it became. Only a few of the added and near atoms have a hole. Most near ones were picked for a bond to an added atom or for the largest change of their potential in our DFT code, so they aren't typical. Each charge has the spin that a search for lower electronic states found in our DFT code, and keeps it with the hole. Of the charges that stayed at the defect, those given are up to three that HSE06 has lowest as the Fermi level crosses the gap of GaN, with the one at its top, and the neutral one of a bare O vacancy. None under −4 was tried, and those over +4 only for some impurities and added protons. The defect's own images are removed by that model too, with static permittivities, and its cell is lined up with the clean stack at the far atoms. The PAW files are Al_GW, Ga_d and N. VASP's warning from BRMIX comes once, as a charged cell's run starts from neutral atoms' densities, and is harmless there. Where mixing didn't settle, a run went on by direct minimisation, and any error from FEXCP is that first try's.", "known_errors": "Against measurements, this study's HSE06 values (r²SCAN's at metals) were off on average by 0.32 eV (28.4%) in 55 shifts of atoms at interfaces or defects (with the right sign in 50 of the 51 of 0.3 eV or more), 0.33 eV (12.1%) in 16 shifts between layers (with the right sign in 16 of the 16 of 0.3 eV or more) and 0.42 eV (42% of a typical shift of 1 eV) in 38 lines counted from another element's or from a metal's Fermi level. Our marks are 25% with nine right signs in ten for each of the first two groups, and 0.5 eV for the third. By those, the first misses. Without GeO₂'s values, whose miss led us to change Ge's PAW file, the first group was 0.29 eV (26.6%) off, and the first misses. 49 more measured values have no calculated one. A measured peak's assignment to a bonding is itself often inferred, and some were measured on another shell, as Ga's and Ge's 3d. Of the shifts in the first two groups, Ga's 6 were 0.39 eV (55%) off, too small. As a test of the frozen core, HSE06's shifts between gas molecules were set against all-electron ΔSCF in PySCF: Ga 2p was, on average over 2 shifts, 0.08 eV (5%) too large; N 1s was, on average over 5 shifts, 0.07 eV (2%) off. In r²SCAN, a cell of twice the area moved six shifts in three clean stacks by up to 0.04 eV (4% of a shift of 1 eV), and a 4 × 4 mesh of k-points by up to 0.01. A shift between two layers includes this model's interface dipole. Its error can only be judged from the band offsets, which have the functional's own error too. Over this study's defects the size checks average 0.02, 0.03 and 0.07 eV at charges 0, ±1 and ±2 (about 9, 3 and 6% of the initial-state changes), though far-reaching forms have none. At ±3 and ±4, where few have one, the correction for the defect's images averages 0.4 eV (25%). No higher charge has one, so those are the least sure. ", "notes": ["The Fermi levels given are this cell's. With the changes of HSE06's energies in a cell of twice the area, another charge is the lowest over 1% of the gap, and charge −1 is never the lowest.", "An unpaired electron splits the lines of the atoms that it lies on, and the values are of the mean.", "No value is given where the hole pulls an empty level under the filled ones, and draws electrons into it, which sudden photoemission need not do. That is so in r²SCAN and PBEsol for Ga189 in charge +3."], "conventions": "A shift is positive where the binding energy is higher, and counts from a layer's mean line in the clean stack: Ga 2p and N 1s from that of the GaN. A mean line is that of the layer's regular inner atoms, with their mean initial state and the mean screening of up to three of them. A shift's initial-state part is that of the core's Kohn–Sham level in the ground state, and its final-state part is the rest, which comes from how the hole is screened. Each binding energy is calculated as a difference from the same line in a gas, and put on an absolute scale by the measured N 1s at 405.56 eV in NH₃ (as given in Huang, J. Chem. Theory Comput., 20, 7990, 2024). A shift uses no measured value. The valence edge of GaN is its bulk's, at the layer's middle in the clean stack, in each functional's own bands, and a crystal's includes spin–orbit coupling. Its distance from this cell's last filled level is our DFT code's, with r²SCAN's for PBEsol. A measurement from the Fermi level is higher by that level's height over the edge. An IAO charge is an atom's charge in our DFT code's intrinsic atomic orbitals, in HSE06, without the hole. Atoms keep their numbers in the clean stack. A depth counts from the plane that divides two layers, which an interface's own atoms can lie on either side of. Interface 1 is the Ga face, (0001), of GaN under Al₀.₂₅Ga₀.₇₅N. Interface 2 is the N face, (000-1), of GaN against Al₀.₂₅Ga₀.₇₅N. Added atoms follow the last. A change is an atom's binding energy with the defect, less its own in the clean stack. Places in Å count from the defect's centre, with z across the layers. A size check is what a cell of twice the area, relaxed again, would add to a line's initial-state part, going by the potential at that atom in our DFT code's HSE06. The values don't include it.", "mean_lines_of_the_clean_stack": [{"line": "Ga 2p", "layer": "GaN", "inner_atoms": 48, "of_which_a_hole_counts_in_the_mean": 1, "shift_eV": "the zero", "Ga 2p binding energy from the valence edge of GaN, less that of gaseous GaCl₃ from the vacuum, eV": {"HSE06": -11.14, "r²SCAN": -10.56, "PBEsol": -10.24}, "standard_deviation_of_their_initial_state_shifts_in_PBEsol_eV": 0.02, "slope_of_the_layer's_initial_state_shifts_along_z_in_PBEsol_eV_per_nm": 0.08, "part of the line that is screening by the other layers, in the continuum model, eV": 0.0}, {"line": "N 1s", "layer": "GaN", "inner_atoms": 48, "of_which_a_hole_counts_in_the_mean": 1, "shift_eV": "the zero", "N 1s binding energy from the valence edge of GaN, eV": {"HSE06": 395.25, "r²SCAN": 395.71, "PBEsol": 396.17}, "standard_deviation_of_their_initial_state_shifts_in_PBEsol_eV": 0.02, "slope_of_the_layer's_initial_state_shifts_along_z_in_PBEsol_eV_per_nm": 0.08, "part of the line that is screening by the other layers, in the continuum model, eV": 0.0}, {"line": "Ga 2p", "layer": "Al₀.₂₅Ga₀.₇₅N", "inner_atoms": 36, "of_which_a_hole_counts_in_the_mean": 1, "shift_eV": {"HSE06": 0.1, "r²SCAN": 0.1, "PBEsol": 0.1}, "Ga 2p binding energy from the valence edge of GaN, less that of gaseous GaCl₃ from the vacuum, eV": {"HSE06": -11.04, "r²SCAN": -10.46, "PBEsol": -10.14}, "standard_deviation_of_their_initial_state_shifts_in_PBEsol_eV": 0.02, "slope_of_the_layer's_initial_state_shifts_along_z_in_PBEsol_eV_per_nm": -0.09, "part of the line that is screening by the other layers, in the continuum model, eV": 0.0}, {"line": "N 1s", "layer": "Al₀.₂₅Ga₀.₇₅N", "inner_atoms": 48, "of_which_a_hole_counts_in_the_mean": 1, "shift_eV": {"HSE06": -0.06, "r²SCAN": -0.05, "PBEsol": -0.06}, "N 1s binding energy from the valence edge of GaN, eV": {"HSE06": 395.19, "r²SCAN": 395.66, "PBEsol": 396.1}, "standard_deviation_of_their_initial_state_shifts_in_PBEsol_eV": 0.03, "slope_of_the_layer's_initial_state_shifts_along_z_in_PBEsol_eV_per_nm": -0.09, "part of the line that is screening by the other layers, in the continuum model, eV": 0.0}], "the_same_atoms_in_the_clean_stack": [{"atom": "Ga189", "place": "1.6 Å into the Al₀.₂₅Ga₀.₇₅N from interface 1", "bonds_angstrom": {"N161": 1.945, "N168": 1.956, "N170": 1.956, "N205": 1.957}, "iao_charge": 0.85, "Ga 2p shift, eV": {"HSE06": 0.12, "r²SCAN": 0.12, "PBEsol": 0.11}, "parts_of_PBEsol's_shift_eV": {"initial_state": 0.08, "final_state": 0.03}}, {"atom": "N176", "place": "1.0 Å into the Al₀.₂₅Ga₀.₇₅N from interface 1", "bonds_angstrom": {"Al180": 1.901, "Ga181": 1.956, "Ga187": 1.956, "Ga160": 1.961}, "iao_charge": -0.91, "N 1s shift, eV": {"HSE06": 0.01, "r²SCAN": 0.01, "PBEsol": -0.01}, "parts_of_PBEsol's_shift_eV": {"initial_state": -0.13, "final_state": 0.12}}], "with_the_defect": [{"charge": "+3", "net_spin_moment_mu_B": 0, "Fermi levels at which our DFT code's HSE06 has it lowest of the charges that stayed at the defect, in eV over the valence edge of GaN where that layer comes nearest, in a gap of 3.21 eV": [0.0, 0.47], "place": "1.0 Å into the Al₀.₂₅Ga₀.₇₅N from interface 1", "atoms_with_a_hole": [{"atom": "Ga189", "which": "2.4 Å from the defect's centre", "place": "1.7 Å into the Al₀.₂₅Ga₀.₇₅N from interface 1", "bonds_angstrom": {"N170": 1.869, "N205": 1.87, "N168": 1.871}, "bond_angles_degrees": [117, 117, 121], "iao_charge": 0.88, "Ga 2p shift, eV": {"HSE06": 2.09}, "change_eV": {"HSE06": 1.97}, "size_check_eV": 0.02}, {"atom": "N176", "which": "3.2 Å from the defect's centre", "place": "1.0 Å into the Al₀.₂₅Ga₀.₇₅N from interface 1", "bonds_angstrom": {"Ga181": 1.871, "Al180": 1.91, "Ga160": 1.98, "Ga187": 2.02}, "iao_charge": -0.89, "N 1s shift, eV": {"HSE06": 1.33, "r²SCAN": 1.25, "PBEsol": 1.13}, "parts_of_PBEsol's_shift_eV": {"initial_state": 1.14, "final_state": -0.01}, "change_eV": {"HSE06": 1.31, "r²SCAN": 1.24, "PBEsol": 1.14}, "parts_of_PBEsol's_change_eV": {"initial_state": 1.26, "final_state": -0.12}, "size_check_eV": 0.03}], "near_atoms_angstrom": {"Ga181": [1.93, 1.11, 0.76], "Ga185": [0.0, -2.23, 0.76], "Ga189": [-1.93, 1.11, 0.76], "Ga145": [0.0, 0.0, -2.49], "N197": [1.56, 0.9, 2.59], "N201": [0.0, -1.81, 2.59], "N205": [-1.56, 0.9, 2.59], "N169": [3.19, -0.04, 0.0], "N170": [-3.19, -0.04, 0.0], "N141": [-1.62, 0.93, -2.58], "N137": [0.0, -1.87, -2.58], "N133": [1.61, 0.93, -2.59], "N165": [1.63, -2.74, 0.01], "N174": [-1.63, -2.74, 0.01], "N176": [1.56, 2.78, 0.01], "N168": [-1.56, 2.78, 0.01], "Al209": [0.0, 0.0, 3.2]}, "PBEsol's initial-state changes of the near atoms' lines, with no hole, eV": {"Ga181 2p": 1.92, "Ga185 2p": 1.92, "Ga189 2p": 1.92, "Ga145 2p": 1.76, "N197 1s": 1.33, "N201 1s": 1.33, "N205 1s": 1.33, "N169 1s": 1.27, "N170 1s": 1.27, "N141 1s": 1.15, "N137 1s": 1.14, "N133 1s": 1.14, "N165 1s": 1.26, "N174 1s": 1.26, "N176 1s": 1.26, "N168 1s": 1.26, "Al209 2p": 1.18}}, {"charge": "+1", "net_spin_moment_mu_B": 0, "Fermi levels at which our DFT code's HSE06 has it lowest of the charges that stayed at the defect, in eV over the valence edge of GaN where that layer comes nearest, in a gap of 3.21 eV": [0.47, 3.13], "place": "1.0 Å into the Al₀.₂₅Ga₀.₇₅N from interface 1", "atoms_with_a_hole": [{"atom": "Ga189", "which": "2.0 Å from the defect's centre", "place": "1.6 Å into the Al₀.₂₅Ga₀.₇₅N from interface 1", "bonds_angstrom": {"N205": 1.934, "N168": 1.937, "N170": 1.937}, "bond_angles_degrees": [110, 110, 113], "iao_charge": 0.69, "Ga 2p shift, eV": {"HSE06": 0.75, "r²SCAN": 0.67, "PBEsol": 0.64}, "parts_of_PBEsol's_shift_eV": {"initial_state": 1.01, "final_state": -0.37}, "change_eV": {"HSE06": 0.63, "r²SCAN": 0.55, "PBEsol": 0.53}, "parts_of_PBEsol's_change_eV": {"initial_state": 0.92, "final_state": -0.39}, "size_check_eV": 0.01}, {"atom": "N176", "which": "3.2 Å from the defect's centre", "place": "1.0 Å into the Al₀.₂₅Ga₀.₇₅N from interface 1", "bonds_angstrom": {"Al180": 1.902, "Ga181": 1.936, "Ga160": 1.964, "Ga187": 1.98}, "iao_charge": -0.9, "N 1s shift, eV": {"HSE06": 0.42, "r²SCAN": 0.4, "PBEsol": 0.35}, "parts_of_PBEsol's_shift_eV": {"initial_state": 0.33, "final_state": 0.02}, "change_eV": {"HSE06": 0.41, "r²SCAN": 0.39, "PBEsol": 0.36}, "parts_of_PBEsol's_change_eV": {"initial_state": 0.45, "final_state": -0.09}, "size_check_eV": 0.01}], "near_atoms_angstrom": {"Ga185": [0.0, -1.86, 0.64], "Ga189": [-1.61, 0.93, 0.64], "Ga181": [1.61, 0.93, 0.64], "Ga145": [0.0, 0.0, -1.98], "N205": [-1.55, 0.9, 2.58], "N201": [0.0, -1.79, 2.58], "N197": [1.55, 0.9, 2.58], "N133": [1.59, 0.92, -2.56], "N137": [0.0, -1.83, -2.56], "N141": [-1.59, 0.92, -2.55], "N174": [-1.61, -2.72, 0.02], "N165": [1.61, -2.72, 0.02], "N176": [1.55, 2.76, 0.02], "N168": [-1.55, 2.76, 0.02], "N169": [3.17, -0.04, 0.02], "N170": [-3.17, -0.04, 0.02], "Al209": [0.0, 0.0, 3.2]}, "PBEsol's initial-state changes of the near atoms' lines, with no hole, eV": {"Ga185 2p": 0.92, "Ga189 2p": 0.92, "Ga181 2p": 0.93, "Ga145 2p": 0.97, "N205 1s": 0.48, "N201 1s": 0.47, "N197 1s": 0.48, "N133 1s": 0.48, "N137 1s": 0.48, "N141 1s": 0.49, "N174 1s": 0.45, "N165 1s": 0.46, "N176 1s": 0.45, "N168 1s": 0.46, "N169 1s": 0.46, "N170 1s": 0.46, "Al209 2p": 0.33}}, {"charge": "0", "net_spin_moment_mu_B": 1, "hirshfeld_spins_in_dft's_HSE06": {"Ga145": 0.14, "Ga181": 0.12, "Ga185": 0.14, "Ga189": 0.13}, "Fermi levels at which our DFT code's HSE06 has it lowest of the charges that stayed at the defect, in eV over the valence edge of GaN where that layer comes nearest, in a gap of 3.21 eV": [3.14, 3.19], "place": "1.0 Å into the Al₀.₂₅Ga₀.₇₅N from interface 1", "atoms_with_a_hole": [{"atom": "Ga189", "which": "1.9 Å from the defect's centre", "place": "1.6 Å into the Al₀.₂₅Ga₀.₇₅N from interface 1", "bonds_angstrom": {"N205": 1.957, "N170": 1.958, "N168": 2.009}, "bond_angles_degrees": [105, 108, 111], "iao_charge": 0.62, "Ga 2p shift, eV": {"HSE06": -0.11, "r²SCAN": -0.13, "PBEsol": -0.11}, "parts_of_PBEsol's_shift_eV": {"initial_state": 0.44, "final_state": -0.55}, "change_eV": {"HSE06": -0.23, "r²SCAN": -0.25, "PBEsol": -0.22}, "parts_of_PBEsol's_change_eV": {"initial_state": 0.35, "final_state": -0.57}, "size_check_eV": -0.01}, {"atom": "N176", "which": "3.2 Å from the defect's centre", "place": "1.0 Å into the Al₀.₂₅Ga₀.₇₅N from interface 1", "bonds_angstrom": {"Al180": 1.897, "Ga187": 1.952, "Ga181": 1.96, "Ga160": 1.96}, "iao_charge": -0.9, "N 1s shift, eV": {"HSE06": -0.15, "r²SCAN": -0.15, "PBEsol": -0.16}, "parts_of_PBEsol's_shift_eV": {"initial_state": -0.11, "final_state": -0.05}, "change_eV": {"HSE06": -0.16, "r²SCAN": -0.16, "PBEsol": -0.15}, "parts_of_PBEsol's_change_eV": {"initial_state": 0.01, "final_state": -0.16}, "size_check_eV": 0.01}], "near_atoms_angstrom": {"Ga181": [1.55, 0.9, 0.51], "Ga189": [-1.57, 0.78, 0.68], "Ga145": [0.1, 0.06, -1.88], "Ga185": [-0.11, -1.76, 0.68], "N197": [1.52, 0.88, 2.51], "N168": [-1.54, 2.69, 0.05], "N165": [1.55, -2.68, 0.04], "N137": [0.0, -1.79, -2.53], "N141": [-1.55, 0.91, -2.54], "N169": [3.19, -0.03, 0.0], "Al209": [-0.02, -0.01, 3.19], "N205": [-1.58, 0.9, 2.63], "N201": [-0.02, -1.82, 2.64], "N176": [1.57, 2.8, 0.0], "N170": [-3.22, -0.06, 0.02], "N174": [-1.66, -2.77, 0.02], "N133": [1.66, 0.96, -2.63]}, "PBEsol's initial-state changes of the near atoms' lines, with no hole, eV": {"Ga181 2p": 0.35, "Ga189 2p": 0.35, "Ga145 2p": 0.37, "Ga185 2p": 0.33, "N197 1s": 0.17, "N168 1s": 0.14, "N165 1s": 0.14, "N137 1s": 0.13, "N141 1s": 0.12, "N169 1s": 0.02, "Al209 2p": -0.01, "N205 1s": 0.02, "N201 1s": 0.01, "N176 1s": 0.01, "N170 1s": 0.01, "N174 1s": 0.0, "N133 1s": -0.05}}, {"charge": "−1", "net_spin_moment_mu_B": 0, "Fermi levels at which our DFT code's HSE06 has it lowest of the charges that stayed at the defect, in eV over the valence edge of GaN where that layer comes nearest, in a gap of 3.21 eV": [3.2, 3.21], "place": "1.0 Å into the Al₀.₂₅Ga₀.₇₅N from interface 1", "new_bonds_angstrom": {"Ga145–Ga181": 2.66, "Ga185–Ga189": 2.67}, "atoms_with_a_hole": [{"atom": "Ga189", "which": "1.8 Å from the defect's centre", "place": "1.7 Å into the Al₀.₂₅Ga₀.₇₅N from interface 1", "bonds_angstrom": {"N170": 1.979, "N205": 1.982, "N168": 2.103, "Ga185": 2.669}, "iao_charge": 0.54, "Ga 2p shift, eV": {"HSE06": -0.74, "r²SCAN": -0.73, "PBEsol": -0.68}, "parts_of_PBEsol's_shift_eV": {"initial_state": -0.19, "final_state": -0.49}, "change_eV": {"HSE06": -0.86, "r²SCAN": -0.85, "PBEsol": -0.79}, "parts_of_PBEsol's_change_eV": {"initial_state": -0.28, "final_state": -0.51}, "size_check_eV": -0.02}, {"atom": "N176", "which": "3.2 Å from the defect's centre", "place": "1.0 Å into the Al₀.₂₅Ga₀.₇₅N from interface 1", "bonds_angstrom": {"Al180": 1.892, "Ga187": 1.927, "Ga160": 1.957, "Ga181": 1.984}, "iao_charge": -0.91, "N 1s shift, eV": {"HSE06": -0.65, "r²SCAN": -0.63, "PBEsol": -0.61}, "parts_of_PBEsol's_shift_eV": {"initial_state": -0.59, "final_state": -0.02}, "change_eV": {"HSE06": -0.66, "r²SCAN": -0.64, "PBEsol": -0.6}, "parts_of_PBEsol's_change_eV": {"initial_state": -0.47, "final_state": -0.13}, "size_check_eV": 0.0}], "near_atoms_angstrom": {"Ga181": [1.51, 0.88, 0.38], "Ga145": [0.19, 0.12, -1.81], "Ga189": [-1.55, 0.64, 0.72], "Ga185": [-0.22, -1.68, 0.72], "N197": [1.49, 0.87, 2.47], "N168": [-1.53, 2.64, 0.07], "N165": [1.51, -2.65, 0.06], "N137": [0.01, -1.76, -2.52], "N141": [-1.52, 0.9, -2.53], "Al209": [-0.04, -0.02, 3.18], "N169": [3.22, -0.03, -0.01], "N176": [1.59, 2.83, -0.01], "N205": [-1.61, 0.9, 2.68], "N170": [-3.26, -0.07, 0.03], "N201": [-0.03, -1.85, 2.69], "N174": [-1.7, -2.81, 0.03], "N133": [1.72, 1.0, -2.69]}, "PBEsol's initial-state changes of the near atoms' lines, with no hole, eV": {"Ga181 2p": -0.28, "Ga145 2p": -0.29, "Ga189 2p": -0.28, "Ga185 2p": -0.3, "N197 1s": -0.19, "N168 1s": -0.23, "N165 1s": -0.23, "N137 1s": -0.25, "N141 1s": -0.27, "Al209 2p": -0.35, "N169 1s": -0.46, "N176 1s": -0.47, "N205 1s": -0.49, "N170 1s": -0.48, "N201 1s": -0.5, "N174 1s": -0.48, "N133 1s": -0.64}}], "agreement_of_the_functionals_on_the_changes": {"margin": 0.1, "all methods": {"on_each_atom's_sign": {"agree": 7, "disagree": 0}, "on_each_pair's_order": {"agree": 20, "disagree": 0, "too_close_to_tell": 1}}, "r²SCAN against HSE06": {"on_each_atom's_sign": {"agree": 7, "disagree": 0}, "on_each_pair's_order": {"agree": 20, "disagree": 0, "too_close_to_tell": 1}, "mean_difference": -0.0229, "mean_absolute_difference_as_percent_of_the_mean_size": 5.2, "mean_absolute_difference_in_changes_between_atoms_as_percent_of_their_mean_size": 4.9}, "PBEsol against HSE06": {"on_each_atom's_sign": {"agree": 7, "disagree": 0}, "on_each_pair's_order": {"agree": 20, "disagree": 0, "too_close_to_tell": 1}, "mean_difference": -0.0243, "mean_absolute_difference_as_percent_of_the_mean_size": 11.0, "mean_absolute_difference_in_changes_between_atoms_as_percent_of_their_mean_size": 11.3}}, "median minutes for one hole on 32 CPUs, with each functional starting from the last one's orbitals": {"PBEsol": 11.0, "r²SCAN": 9.4, "HSE06": 113.8}, "run_times": ["single points of the ground state in VASP, in PBEsol, then r²SCAN, then HSE06, 5 runs (319 to 320 atoms): 8,025 to 19,564 s each on 32 vCPUs (AMD EPYC).", "single points with a core hole in VASP, in PBEsol, then r²SCAN, then HSE06, 14 runs (319 to 320 atoms): 5,582 to 21,399 s each on 32 vCPUs (AMD EPYC, Intel Xeon).", "single points with a core hole in VASP, in PBEsol, then r²SCAN, 3 runs (319 atoms): 1,030 to 2,853 s each on 32 vCPUs (AMD EPYC)."]}